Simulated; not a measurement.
{"formula": "LaAlO3", "space_group": "P-1", "property": "band gap under pressure", "method": {"name": "r²SCAN, from cells of slightly less and more volume with the shape and atoms relaxed, at 0 K", "program": "dft", "known_error": "In our tests of r²SCAN on nine mostly stiff crystals without moments, the gap's dE/d ln V was on average 1.0 eV from the measured one and its dE/dP 7 meV per GPa, though a soft crystal's error per GPa can be many times that."}, "notes": ["The remaining notes are on the crystal's structure and ground state.", "The gap in r²SCAN is typically 20 to 30% too narrow, by our tests."], "structure": {"cell": {"a": 6.81, "b": 6.87, "c": 9.718, "alpha": 70.23, "beta": 82.98, "gamma": 77.92}, "sites": [["La", "2i", 0.0654, 0.4125, 0.3349], ["La", "2i", 0.2401, 0.2462, 0.998], ["La", "2i", 0.4091, 0.7836, 0.3589], ["Al", "2i", 0.0644, 0.0248, 0.6998], ["Al", "2i", 0.2776, 0.7695, 0.9868], ["Al", "2i", 0.4078, 0.6631, 0.7103], ["O", "2i", 0.0502, 0.7236, 0.4052], ["O", "2i", 0.118, 0.5874, 0.0678], ["O", "2i", 0.143, 0.1082, 0.2628], ["O", "2i", 0.149, 0.0092, 0.8676], ["O", "2i", 0.2624, 0.9007, 0.6046], ["O", "2i", 0.2721, 0.4584, 0.7418], ["O", "2i", 0.3939, 0.8444, 0.1077], ["O", "2i", 0.3967, 0.405, 0.4103], ["O", "2i", 0.4754, 0.6904, 0.869]], "relaxed_in": "r²SCAN", "starting_structure": "a calculated one from the Alexandria database"}, "values": {"gap_slope_with_pressure_meV_per_GPa": 53.5, "gap_slope_with_log_volume_eV": -5.61, "least_direct_gap_slope_with_log_volume_eV": -6.6, "hydrostatic_bulk_modulus_GPa": 105}, "measured": ["Measured on LaAlO3 (R-3c): bulk modulus 195.8 GPa (average of Carpenter et al.'s measured elastic constants).", "Measured on LaAlO3 (R-3c): bulk modulus 190 GPa."], "ground_state": {"method": "r²SCAN", "program": "dft", "energy_above_hull_meV_per_atom": 84, "band_gap_eV": 5.02, "magnetic_order": "none"}, "notes_on_the_results": {"notes": ["With 2% less and more volume (steps of 0.02 in ln V), and the shape and atoms relaxed, the pressure changes by +2.17 and −2.02 GPa, which is a bulk modulus of 105 GPa. Each 1% of volume changes a by 0.41%, b by 0.40% and c by 0.15%, and the angles too.", "The r²SCAN gap changes by +107 meV when squeezed and by −118 meV when stretched, so dE/d ln V is −5.61 eV and dE/dP is 53.5 meV per GPa.", "The least direct gap changes by +134 meV when squeezed and by −131 meV when stretched, so its dE/d ln V is −6.60 eV and its dE/dP is 63.0 meV per GPa.", "The remaining notes are on the crystal's structure and ground state.", "The crystal lies 84 meV per atom above another structure of this formula, a measured one (COD 1521190) in space group R-3c."]}, "run_times": {"this_property": ["r²SCAN relaxation in a fixed cell, 9 runs (30 atoms, 112 k-points): from 37 s (5 steps) to 95 s (4 steps) on 16 vCPUs, summing to 8.9 min.", "r²SCAN single point with band energies, 3 runs (30 atoms, 24 k-points): from 25 s (bands at 77 k-points) to 41 s (bands at 78 k-points) on 16 vCPUs (Intel Xeon), summing to 1.8 min.", "Together these used 2.8 vCPU-hours."]}}